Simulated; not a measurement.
{"series": "Core levels after adsorption of compounds of Mo on bare W(110)", "what_changes": "the ligands", "about": "These values are gathered from the members' own records, and the series may have further members that aren't given here. A pair of members is compared in the methods that have both. The methods disagree on it if two put it in opposite orders, each by more than any stated margin, and it's otherwise too close to tell if one is within that margin. Signs are counted likewise. A percentage is null where the mean size is within the margin. Agreement between methods doesn't show that they're right.", "quantities": [{"quantity": "Mo 3d5/2 binding energy from the Fermi level, in eV", "methods_and_checks": ["Plane-wave PAW DFT in VASP 6.6.1, as the difference of total energies with and without a core hole, corrected on a surface for the hole's periodic images. Each functional takes the same structure, which r²SCAN+rVV10 in our DFT code relaxed, mostly from a learned potential's proposal. Each element's binding energies are tied to one measured line, so the functionals' agreement on their size shows little, and it's their changes between members that test them. The runs have a frozen core, and on our test molecules r²SCAN's 2p shifts of Al, Si, P and S were on average 6 to 7% larger than all-electron PySCF's, by up to 0.6 eV, and some metals' were off by as large a share or more. A small shift whose initial- and final-state parts nearly cancel can be off by a larger one. A member with unlike atoms of an element gives the sort that its note names. Unless the quantity names an element, that atom can be of another element from one member to the next, as the one that binds comes first. Outside metals each face has its own zero, its vacuum level, so a change of binding energy between faces includes that of their potentials, and spectra wouldn't show it as it stands. Members can differ in their site and coverage, and their own records have the known errors."], "members": [{"member": "MoO2Cl2", "note": "3d5/2 of Mo in MoO2Cl2, bonded to 2 O and 2 Cl, and to 2 W of the surface; its own record has a doubt; its sort is unchecked against measurements", "r²SCAN": 228.17, "RPBE": 228.11, "PBEsol": 228.13}, {"member": "MoCl5", "note": "3d5/2 of Mo in MoCl5, bonded to 5 Cl, and to 2 W of the surface; its own record has a doubt; its sort is unchecked against measurements", "r²SCAN": 227.95, "RPBE": 227.91, "PBEsol": 227.93}, {"member": "MoF6", "note": "3d5/2 of Mo in MoF6, bonded to 6 F; its own record has a doubt; its sort is unchecked against measurements", "r²SCAN": 229.63, "RPBE": 229.65, "PBEsol": 229.72}, {"member": "Mo(CO)6", "note": "", "r²SCAN": 227.89, "RPBE": 227.9, "PBEsol": 227.85}, {"member": "Mo(C6H6)2", "note": "3d5/2 of Mo in Mo(C6H6)2, bonded to 6 C, and to 4 W of the surface; its own record has a doubt; its sort is unchecked against measurements", "r²SCAN": 227.55, "RPBE": 227.55, "PBEsol": 227.54}], "agreement": {"margin": 0.1, "all methods": {"on_each_member's_sign": {"agree": 5, "disagree": 0}, "on_each_pair's_order": {"agree": 9, "disagree": 0, "too_close_to_tell": 1}}, "RPBE against r²SCAN": {"on_each_member's_sign": {"agree": 5, "disagree": 0}, "on_each_pair's_order": {"agree": 9, "disagree": 0, "too_close_to_tell": 1}, "mean_difference": -0.014, "mean_absolute_difference_as_percent_of_the_mean_size": 0.0, "mean_absolute_difference_in_changes_between_members_as_percent_of_their_mean_size": 4.7}, "PBEsol against r²SCAN": {"on_each_member's_sign": {"agree": 5, "disagree": 0}, "on_each_pair's_order": {"agree": 9, "disagree": 0, "too_close_to_tell": 1}, "mean_difference": -0.004, "mean_absolute_difference_as_percent_of_the_mean_size": 0.0, "mean_absolute_difference_in_changes_between_members_as_percent_of_their_mean_size": 6.5}}}, {"quantity": "shift of the named atom's line from the free molecule's, in eV", "methods_and_checks": ["Plane-wave PAW DFT in VASP 6.6.1, as the difference of total energies with and without a core hole, corrected on a surface for the hole's periodic images. Each functional takes the same structure, which r²SCAN+rVV10 in our DFT code relaxed, mostly from a learned potential's proposal. Each element's binding energies are tied to one measured line, so the functionals' agreement on their size shows little, and it's their changes between members that test them. The runs have a frozen core, and on our test molecules r²SCAN's 2p shifts of Al, Si, P and S were on average 6 to 7% larger than all-electron PySCF's, by up to 0.6 eV, and some metals' were off by as large a share or more. A small shift whose initial- and final-state parts nearly cancel can be off by a larger one. A member with unlike atoms of an element gives the sort that its note names. Unless the quantity names an element, that atom can be of another element from one member to the next, as the one that binds comes first. Outside metals each face has its own zero, its vacuum level, so a change of binding energy between faces includes that of their potentials, and spectra wouldn't show it as it stands. Members can differ in their site and coverage, and their own records have the known errors."], "members": [{"member": "MoO2Cl2", "note": "3d5/2 of Mo in MoO2Cl2, bonded to 2 O and 2 Cl, and to 2 W of the surface; counted from free MoO2Cl2's Mo bonded to 2 O and 2 Cl; its own record has a doubt; its sort is unchecked against measurements", "r²SCAN": -6.52, "RPBE": -6.36, "PBEsol": -6.1}, {"member": "MoF6", "note": "3d5/2 of Mo in MoF6, bonded to 6 F; counted from free MoF6's Mo bonded to 6 F; its own record has a doubt; its sort is unchecked against measurements", "r²SCAN": -9.12, "RPBE": -8.58, "PBEsol": -8.28}, {"member": "Mo(CO)6", "note": "", "r²SCAN": -2.05, "RPBE": -2.13, "PBEsol": -2.02}, {"member": "Mo(C6H6)2", "note": "3d5/2 of Mo in Mo(C6H6)2, bonded to 6 C, and to 4 W of the surface; counted from free Mo(C6H6)2's Mo bonded to 12 C; its own record has a doubt; its sort is unchecked against measurements", "r²SCAN": 0.04, "RPBE": -0.22, "PBEsol": -0.11}], "agreement": {"margin": 0.1, "all methods": {"on_each_member's_sign": {"agree": 3, "disagree": 0, "too_close_to_tell": 1}, "on_each_pair's_order": {"agree": 6, "disagree": 0}}, "RPBE against r²SCAN": {"on_each_member's_sign": {"agree": 3, "disagree": 0, "too_close_to_tell": 1}, "on_each_pair's_order": {"agree": 6, "disagree": 0}, "mean_difference": 0.09, "mean_absolute_difference_as_percent_of_the_mean_size": 5.9, "mean_absolute_difference_in_changes_between_members_as_percent_of_their_mean_size": 8.3}, "PBEsol against r²SCAN": {"on_each_member's_sign": {"agree": 3, "disagree": 0, "too_close_to_tell": 1}, "on_each_pair's_order": {"agree": 6, "disagree": 0}, "mean_difference": 0.285, "mean_absolute_difference_as_percent_of_the_mean_size": 8.1, "mean_absolute_difference_in_changes_between_members_as_percent_of_their_mean_size": 10.5}}}, {"quantity": "Cl 2p3/2 binding energy from the Fermi level, in eV", "methods_and_checks": ["Plane-wave PAW DFT in VASP 6.6.1, as the difference of total energies with and without a core hole, corrected on a surface for the hole's periodic images. Each functional takes the same structure, which r²SCAN+rVV10 in our DFT code relaxed, mostly from a learned potential's proposal. Each element's binding energies are tied to one measured line, so the functionals' agreement on their size shows little, and it's their changes between members that test them. The runs have a frozen core, and on our test molecules r²SCAN's 2p shifts of Al, Si, P and S were on average 6 to 7% larger than all-electron PySCF's, by up to 0.6 eV, and some metals' were off by as large a share or more. A small shift whose initial- and final-state parts nearly cancel can be off by a larger one. A member with unlike atoms of an element gives the sort that its note names. Unless the quantity names an element, that atom can be of another element from one member to the next, as the one that binds comes first. Outside metals each face has its own zero, its vacuum level, so a change of binding energy between faces includes that of their potentials, and spectra wouldn't show it as it stands. Members can differ in their site and coverage, and their own records have the known errors."], "members": [{"member": "MoO2Cl2", "note": "2p3/2 of Cl in MoO2Cl2, bonded to Mo, and to 2 W of the surface; its own record has a doubt; its sort is unchecked against measurements", "r²SCAN": 199.05, "RPBE": 199.09, "PBEsol": 199.13}, {"member": "MoCl5", "note": "2p3/2 of Cl in MoCl5, bonded to Mo, and to 3 W of the surface; its sort is unchecked against measurements", "r²SCAN": 199.56, "RPBE": 199.56, "PBEsol": 199.61}], "agreement": {"margin": 0.1, "all methods": {"on_each_member's_sign": {"agree": 2, "disagree": 0}, "on_each_pair's_order": {"agree": 1, "disagree": 0}}, "RPBE against r²SCAN": {"on_each_member's_sign": {"agree": 2, "disagree": 0}, "on_each_pair's_order": {"agree": 1, "disagree": 0}, "mean_difference": 0.02, "mean_absolute_difference_as_percent_of_the_mean_size": 0.0, "mean_absolute_difference_in_changes_between_members_as_percent_of_their_mean_size": 7.8}, "PBEsol against r²SCAN": {"on_each_member's_sign": {"agree": 2, "disagree": 0}, "on_each_pair's_order": {"agree": 1, "disagree": 0}, "mean_difference": 0.065, "mean_absolute_difference_as_percent_of_the_mean_size": 0.0, "mean_absolute_difference_in_changes_between_members_as_percent_of_their_mean_size": 5.9}}}, {"quantity": "O 1s binding energy from the Fermi level, in eV", "methods_and_checks": ["Plane-wave PAW DFT in VASP 6.6.1, as the difference of total energies with and without a core hole, corrected on a surface for the hole's periodic images. Each functional takes the same structure, which r²SCAN+rVV10 in our DFT code relaxed, mostly from a learned potential's proposal. Each element's binding energies are tied to one measured line, so the functionals' agreement on their size shows little, and it's their changes between members that test them. The runs have a frozen core, and on our test molecules r²SCAN's 2p shifts of Al, Si, P and S were on average 6 to 7% larger than all-electron PySCF's, by up to 0.6 eV, and some metals' were off by as large a share or more. A small shift whose initial- and final-state parts nearly cancel can be off by a larger one. A member with unlike atoms of an element gives the sort that its note names. Unless the quantity names an element, that atom can be of another element from one member to the next, as the one that binds comes first. Outside metals each face has its own zero, its vacuum level, so a change of binding energy between faces includes that of their potentials, and spectra wouldn't show it as it stands. Members can differ in their site and coverage, and their own records have the known errors."], "members": [{"member": "MoO2Cl2", "note": "1s of O in MoO2Cl2, bonded to Mo, and to 3 W of the surface; its own record has a doubt; its sort is unchecked against measurements", "r²SCAN": 531.07, "RPBE": 531.14, "PBEsol": 531.36}, {"member": "Mo(CO)6", "note": "", "r²SCAN": 531.36, "RPBE": 531.41, "PBEsol": 531.59}], "agreement": {"margin": 0.1, "all methods": {"on_each_member's_sign": {"agree": 2, "disagree": 0}, "on_each_pair's_order": {"agree": 1, "disagree": 0}}, "RPBE against r²SCAN": {"on_each_member's_sign": {"agree": 2, "disagree": 0}, "on_each_pair's_order": {"agree": 1, "disagree": 0}, "mean_difference": 0.06, "mean_absolute_difference_as_percent_of_the_mean_size": 0.0, "mean_absolute_difference_in_changes_between_members_as_percent_of_their_mean_size": 6.9}, "PBEsol against r²SCAN": {"on_each_member's_sign": {"agree": 2, "disagree": 0}, "on_each_pair's_order": {"agree": 1, "disagree": 0}, "mean_difference": 0.26, "mean_absolute_difference_as_percent_of_the_mean_size": 0.0, "mean_absolute_difference_in_changes_between_members_as_percent_of_their_mean_size": 20.7}}}, {"quantity": "shift from the substrate's own line, of a surface atom that the species has changed, in eV", "methods_and_checks": ["Plane-wave PAW DFT in VASP 6.6.1, as the difference of total energies with and without a core hole, corrected on a surface for the hole's periodic images. Each functional takes the same structure, which r²SCAN+rVV10 in our DFT code relaxed, mostly from a learned potential's proposal. Each element's binding energies are tied to one measured line, so the functionals' agreement on their size shows little, and it's their changes between members that test them. The runs have a frozen core, and on our test molecules r²SCAN's 2p shifts of Al, Si, P and S were on average 6 to 7% larger than all-electron PySCF's, by up to 0.6 eV, and some metals' were off by as large a share or more. A small shift whose initial- and final-state parts nearly cancel can be off by a larger one. A member with unlike atoms of an element gives the sort that its note names. Unless the quantity names an element, that atom can be of another element from one member to the next, as the one that binds comes first. Outside metals each face has its own zero, its vacuum level, so a change of binding energy between faces includes that of their potentials, and spectra wouldn't show it as it stands. Members can differ in their site and coverage, and their own records have the known errors."], "members": [{"member": "MoO2Cl2", "note": "4f7/2 of surface W bonded to 10 W, and to 2 O and Mo of the species; its own record has a doubt; its sort is unchecked against measurements", "r²SCAN": 0.23, "RPBE": 0.22, "PBEsol": 0.22}, {"member": "MoCl5", "note": "4f7/2 of surface W bonded to 10 W, and to Cl of the species; its sort is unchecked against measurements", "r²SCAN": -0.16, "RPBE": -0.16, "PBEsol": -0.14}, {"member": "MoF6", "note": "4f7/2 of surface W bonded to 10 W, and to F of the species; its own record has a doubt; its sort is unchecked against measurements", "r²SCAN": 0.05, "RPBE": 0.04, "PBEsol": 0.06}, {"member": "Mo(CO)6", "note": "4f7/2 of surface W bonded to 10 W, and to O and C of the species; its sort is unchecked against measurements", "r²SCAN": -0.04, "RPBE": -0.04, "PBEsol": -0.04}, {"member": "Mo(C6H6)2", "note": "4f7/2 of surface W bonded to 10 W, and to 2 C of the species; its own record has a doubt; its sort is unchecked against measurements", "r²SCAN": -0.28, "RPBE": -0.26, "PBEsol": -0.27}], "agreement": {"margin": 0.1, "all methods": {"on_each_member's_sign": {"agree": 3, "disagree": 0, "too_close_to_tell": 2}, "on_each_pair's_order": {"agree": 7, "disagree": 0, "too_close_to_tell": 3}}, "RPBE against r²SCAN": {"on_each_member's_sign": {"agree": 3, "disagree": 0, "too_close_to_tell": 2}, "on_each_pair's_order": {"agree": 8, "disagree": 0, "too_close_to_tell": 2}, "mean_difference": 0.0, "mean_absolute_difference_as_percent_of_the_mean_size": 5.3, "mean_absolute_difference_in_changes_between_members_as_percent_of_their_mean_size": 5.7}, "PBEsol against r²SCAN": {"on_each_member's_sign": {"agree": 3, "disagree": 0, "too_close_to_tell": 2}, "on_each_pair's_order": {"agree": 8, "disagree": 0, "too_close_to_tell": 2}, "mean_difference": 0.006, "mean_absolute_difference_as_percent_of_the_mean_size": 6.6, "mean_absolute_difference_in_changes_between_members_as_percent_of_their_mean_size": 5.7}}}, {"quantity": "C 1s binding energy from the Fermi level, in eV", "methods_and_checks": ["Plane-wave PAW DFT in VASP 6.6.1, as the difference of total energies with and without a core hole, corrected on a surface for the hole's periodic images. Each functional takes the same structure, which r²SCAN+rVV10 in our DFT code relaxed, mostly from a learned potential's proposal. Each element's binding energies are tied to one measured line, so the functionals' agreement on their size shows little, and it's their changes between members that test them. The runs have a frozen core, and on our test molecules r²SCAN's 2p shifts of Al, Si, P and S were on average 6 to 7% larger than all-electron PySCF's, by up to 0.6 eV, and some metals' were off by as large a share or more. A small shift whose initial- and final-state parts nearly cancel can be off by a larger one. A member with unlike atoms of an element gives the sort that its note names. Unless the quantity names an element, that atom can be of another element from one member to the next, as the one that binds comes first. Outside metals each face has its own zero, its vacuum level, so a change of binding energy between faces includes that of their potentials, and spectra wouldn't show it as it stands. Members can differ in their site and coverage, and their own records have the known errors."], "members": [{"member": "Mo(CO)6", "note": "", "r²SCAN": 284.5, "RPBE": 284.58, "PBEsol": 284.8}, {"member": "Mo(C6H6)2", "note": "1s of C in Mo(C6H6)2, bonded to H and 2 C, and to 2 W of the surface; its own record has a doubt; its sort is unchecked against measurements", "r²SCAN": 284.66, "RPBE": 284.71, "PBEsol": 284.83}], "agreement": {"margin": 0.1, "all methods": {"on_each_member's_sign": {"agree": 2, "disagree": 0}, "on_each_pair's_order": {"agree": 0, "disagree": 0, "too_close_to_tell": 1}}, "RPBE against r²SCAN": {"on_each_member's_sign": {"agree": 2, "disagree": 0}, "on_each_pair's_order": {"agree": 1, "disagree": 0}, "mean_difference": 0.065, "mean_absolute_difference_as_percent_of_the_mean_size": 0.0, "mean_absolute_difference_in_changes_between_members_as_percent_of_their_mean_size": 18.8}, "PBEsol against r²SCAN": {"on_each_member's_sign": {"agree": 2, "disagree": 0}, "on_each_pair's_order": {"agree": 0, "disagree": 0, "too_close_to_tell": 1}, "mean_difference": 0.235, "mean_absolute_difference_as_percent_of_the_mean_size": 0.1, "mean_absolute_difference_in_changes_between_members_as_percent_of_their_mean_size": 81.3}}}]}